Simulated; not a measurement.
{"formula": "SiS2", "space_group": "Ibam", "property": "point defect", "of": {"defect": "B on Si's site"}, "method": {"name": "DD-RSH-CAM supercell at one k-point, with the atoms held where r²SCAN+rVV10 left them after a search in PBEsol, and corrected for its size", "program": "VASP 6.6.1, with our DFT code for the band gap and the permittivities, and pydefect 0.10.1 for the correction", "known_error": "Four deep acceptors' levels were 0.4 to 1.2 eV deeper than measured."}, "notes": ["Charges from +1 to −1 were calculated, in a supercell of 48 atoms whose images lie 11.0 Å apart. There, at one mean-value k-point, away from Γ, VASP relaxed six defect structures with PBEsol, and then, with r²SCAN+rVV10, the best at each charge that the defect held. A relaxation stops, often at its first step in the second functional, once it is predicted to gain under 4 meV more in the first or 8 meV in the second, and that gain is counted. One that runs out of steps may have up to 50 meV left. The size correction (after Kumagai and Oba) uses a static permittivity of 3.7 to 7.7 by axis.", "Only the nearest neighbours are listed, so longer bonds may be left out.", "The remaining notes are on the crystal's structure and ground state.", "The crystal lies 7 meV per atom above another structure of this formula, one from the Materials Project in space group P2_1/c, whose strongest bonds, judged by their lengths, form layers.", "A real form can lie above another if it is made at high pressure or temperature. DFT can also misrank two forms, as r²SCAN puts rutile above anatase, and hcp Co above bcc.", "The gap in r²SCAN+rVV10 is typically 20 to 30% too narrow, by our tests."], "caution": "Some of these results are doubtful; see the notes after them.", "values": {"host_band_gap_eV": 4.91, "stable_charges": [0, -1], "transition_levels": [{"charges": "0/-1", "above_valence_band_eV": 1.58, "below_conduction_band_eV": 3.33}]}, "structure": {"cell": {"a": 5.537, "b": 9.543, "c": 5.524}, "sites": [["Si", "4a", 0, 0, 0.25], ["S", "8j", 0.211, 0.1184, 0]], "relaxed_in": "r²SCAN+rVV10", "starting_structure": "a measured one from the Crystallography Open Database"}, "ground_state": {"method": "r²SCAN+rVV10", "program": "our DFT code", "energy_above_hull_meV_per_atom": 7, "magnetic_order": "none"}, "notes_on_the_results": {"notes": ["VASP then ran DD-RSH-CAM on three of the defect's structures and on the perfect cell, with the atoms held. Those are the states that were stable in r²SCAN or might become so, and the hybrid hasn't tested any other charge. The valence-band top is the perfect cell's highest level, moved by r²SCAN's step from its k-point to the true top, and the gap of 4.9 eV is DD-RSH-CAM's by our DFT code. DD-RSH-CAM's share of exact exchange falls from 100% at short range to 25% at long range, which is the inverse of the crystal's electronic permittivity, and is half way between at 0.4 Å.", "As the Fermi level rises through the gap, the defect's charge goes from 0 to −1. (0/−1) lies 1.58 eV above the valence-band top and 3.33 eV below the conduction-band bottom. No positive state was found to be stable in the gap (though the crossing (+1/0) lies only 0.11 eV inside the valence band).", "Counting from the valence-band top, the study from r²SCAN+rVV10's energies, in HSE06's gap of 3.8 eV, has (+1/0) at 0.11 eV; (0/−1) at 1.27 eV. That puts (+1/0) 3.73 eV and (0/−1) 2.57 eV below HSE06's conduction-band bottom. Not all of that study's levels are settled.", "At a charge of −1, it has 4 S at 1.95 Å, where Si had 4 S at 2.13 Å. At a charge of 0, with one unpaired electron and 86% of the atoms' spin on four S, it has 4 S at 1.93 Å, where Si had 4 S at 2.13 Å."]}, "run_times": {"this_property": ["Our DFT code, r²SCAN DFPT permittivity and Born charges with their ground state (6 atoms, 72 k-points, further k-points of its own for the field's response): 10 s on 4 vCPUs (AMD EPYC).", "Our DFT code, RPA@r²SCAN dielectric matrix at one q-point with its ground state (6 atoms, 4 k-points, 1,310 empty bands, 150 eV screening cutoff): 7 s on 16 vCPUs (AMD EPYC).", "Our DFT code, DD-RSH-CAM single point (6 atoms, 32 k-points): 6 s on 16 vCPUs (AMD EPYC).", "Our DFT code, DD-RSH-CAM's screened stand-in single point with band energies (6 atoms, 32 k-points, bands at 2 k-points): 13 s on 16 vCPUs (AMD EPYC).", "Our DFT code, r²SCAN single point, 2 runs (6 atoms): 6 s (72 k-points) and 8 s (245 k-points) on 4 vCPUs (AMD EPYC).", "Our DFT code, r²SCAN single point with band energies, 3 runs (6 atoms): from 6 s (72 k-points, bands at 18 k-points) to 11 s (72 k-points, bands at 97 k-points) on 4 vCPUs (AMD EPYC), summing to 24 s.", "Our DFT code, HSE06 single point with band energies (6 atoms, 32 k-points, bands at 2 k-points): 6 s on 16 vCPUs (AMD EPYC).", "Our DFT code, r²SCAN DFPT Γ-point phonons, permittivity and Born charges with their ground state (6 atoms, 72 k-points, further k-points of its own for the field's response): 10 s on 16 vCPUs (AMD EPYC).", "pydefect, finite-size charge corrections, 13 runs: 2 to 3 s each on 4 vCPUs, summing to 30 s.", "Its runs, timed or not, include those on the perfect crystal, and the semilocal search for the defect's structures."]}}